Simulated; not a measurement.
{"formula": "Pa2OsSi2", "space_group": "Immm", "property": "electric field gradients and quadrupole couplings", "method": {"name": "r²SCAN", "program": "dft", "known_error": "These runs use's own PAW data, which differ from the ground state's."}, "notes": ["The gradients are for atoms at rest. Vzz is the tensor's principal value of largest size. A coupling is the size of eQVzz/h, for the isotope's tabulated quadrupole moment Q (Stone, IAEA, INDC(NDS)-0833, 2021).", "Spin–orbit coupling is left out, which can move the gradients at and beside Pa and Os. In our tests it moved some heavy elements' by next to nothing, and Bi's in Bi₂Se₃ by over half.", "We haven't compared a gradient at Os with measurement, so the known error doesn't cover it.", "The remaining notes are on the crystal's structure and ground state.", "Few compounds of Pa have been made, so a missing competing phase is likelier than usual.", "DFT can miss strong correlation in the 5f bands of protactinium, so the real states at the Fermi level may be quite different."], "caution": "Some of these results are doubtful; see the notes after them.", "values": {"sites": {"Pa": {"Vzz_1e21_V_per_m2": null}, "Os": {"Vzz_1e21_V_per_m2": 9.91, "asymmetry": 0.48, "Vzz_axis": "along c", "isotope": "189Os", "quadrupole_coupling_size_MHz": 206, "highest_NQR_line_MHz": 107}, "Si": {"Vzz_1e21_V_per_m2": 2.06, "asymmetry": 0.13}}}, "structure": {"cell": {"a": 3.733, "b": 5.717, "c": 8.816}, "sites": [["Pa", "4i", 0, 0, 0.2742], ["Os", "2b", 0, 0.5, 0.5], ["Si", "4g", 0, 0.2883, 0]], "relaxed_in": "r²SCAN", "starting_structure": "a calculated one from the Open Quantum Materials Database"}, "ground_state": {"method": "r²SCAN", "program": "dft", "energy_above_hull_meV_per_atom": 0, "magnetic_order": "none"}, "notes_on_the_results": {"notes": ["In 10²¹ V/m², Vzz comes out as −28.0 (asymmetry 0.88) at Pa. That isn't given as a value, since the f shell may be partly filled, and this calculation can't be relied on for which of its orbitals are filled.", "By Löwdin's projections in the DFT code, Os's d orbitals hold 6.98 electrons, and dxy + dx²−y² − (dxz + dyz)/2 − dz² is −0.04, with z along the axis of Vzz. These counts move charge from anions to cations, so they compare only between sites with like neighbours, and to about 0.03 electron. A positive imbalance makes Vzz more positive, but uneven p orbitals, which aren't counted, often outweigh it.", "At Si, a coarser mesh of k-points may change the gradient by up to a quarter, or by 0.04 × 10²¹ V/m² where it is small.", "Where the asymmetry is near 1, Vzz's sign and axis say little."]}, "run_times": {"this_property": ["r²SCAN single point with electric field gradients (5 atoms, 4,608 k-points): 60 s on 4 vCPUs (Intel Xeon).", "r²SCAN single point with electric field gradients on a coarser k-mesh as a check (5 atoms, 2,160 k-points): 51 s on 4 vCPUs (Intel Xeon).", "r²SCAN single point (5 atoms, 1,080 k-points): 41 s on 4 vCPUs (Intel Xeon).", "Together these used 10 vCPU-minutes."]}}